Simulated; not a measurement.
{"formula": "Ti2InN", "space_group": "P6_3/mmc", "property": "surface energy and work function", "of": {"face": "(1 0 -1 0)", "termination": "half a plane of N, with Ti2In at 0.89 Å beneath it as cut"}, "method": {"name": "r²SCAN on a slab", "program": "dft", "known_error": "In our r²SCAN tests, work functions were 0.2 eV too low on average and up to 0.7 (37 faces of 16 crystals), and five elements' mean surface energies within 21% of measurement; compounds' are untested."}, "notes": ["The surface stress is rough: in our test on one face of a metal, it went from 0.8 to 1.9 N/m with the mesh and the thickness.", "The cut leaves half of one plane on each side, and a face that ends in a whole plane can have very different values.", "The cut breaks 23.2 Ti–Ti (2.85 to 3.07 Å), 13.9 Ti–N (2.09 Å), 9.3 In–In (3.07 Å) and 9.3 Ti–In (2.97 Å) bonds per nm², for the two new faces together.", "The slab is bare and stoichiometric. A learned potential (PET-OMat) chose its cut and starting positions, from which r²SCAN relaxed it. A reconstruction may have been missed, and no other thickness was tried."], "values": {"surface_energy_J_per_m2": 1.89, "work_function_eV": 4.22, "tensile_surface_stress_averaged_over_directions_N_per_m": 0.6, "outer_atoms_move_out_from_slab_middle_A": {"N": -0.23}}, "structure": {"cell": {"a": 3.072, "c": 14.001}, "sites": [["Ti", "4f", "1/3", "2/3", 0.5795], ["In", "2c", "1/3", "2/3", 0.25], ["N", "2a", 0, 0, 0]], "relaxed_in": "r²SCAN", "starting_structure": "a calculated one from the Materials Project", "slab": {"atoms": 64, "thickness_A": 10.6, "surface_cell": {"a": 6.14, "b": 14.0, "gamma": 90.0}}}, "ground_state": {"method": "r²SCAN", "program": "dft", "energy_above_hull_meV_per_atom": 0, "magnetic_order": "none"}, "notes_on_the_results": {"notes": ["Another cut of this face gives 1.98 J/m², as the mean of its two sides."]}, "run_times": {"this_property": ["The learned potential PET-OMat, first guess at the structure, which DFT may not use (8 atoms): 10 s on 4 vCPUs (AMD EPYC).", "The learned potential PET-OMat, screening and relaxations of candidate slabs, 3 runs (at most 112 atoms): from 47 s (1 face) to 3.3 min (13 faces) on 16 vCPUs (AMD EPYC), summing to 5.0 min.", "r²SCAN relaxation in a fixed cell (8 atoms, 144 k-points, cell with vacuum, 5 steps): 45 s on 4 vCPUs (AMD EPYC).", "r²SCAN relaxation in a fixed cell, 5 runs (cell with vacuum): from 1.9 min (16 atoms, 84 k-points, 5 steps) to 15 min (64 atoms, 18 k-points, 6 steps) on 16 vCPUs, summing to 41 min.", "r²SCAN single point, 4 runs (8 atoms): from 16 s (1,620 k-points) to 2.6 min (1,800 k-points) on 4 vCPUs (Intel Xeon), summing to 4.9 min.", "r²SCAN single point, 8 runs: from 10 s (16 atoms, 990 k-points) to 6.1 min (64 atoms, 36 k-points, cell with vacuum) on 16 vCPUs, summing to 14 min.", "Together these used 16 vCPU-hours.", "These runs were for 6 cuts of its faces together."]}}